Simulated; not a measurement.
{"formula": "Cs3Sb2Br9", "space_group": "P-3m1", "property": "an insulator's quasiparticle gap, as photoemission measures it", "method": {"name": "a repeat of G₀W₀, starting from the crystal as relaxed in r²SCAN+rVV10", "program": "VASP 6.6.1", "settings": {"start": "r²SCAN"}, "as_run": ["G₀W₀ was repeated only on a coarser k-mesh and with the smaller bases, with no estimate of the repeat's own error. The corrections for finer meshes and for the largest basis are our DFT code's in both results, and are unchecked."], "by_quantity": ["band gap, least direct gap: G₀W₀ from r²SCAN"], "the_first_calculation_in_general": "One step of many-body perturbation theory corrects a starting functional's band edges for screened exchange and correlation. Excitons, phonons and spin–orbit coupling, which usually lower absorption edges, are left out. Started from r²SCAN it averaged 0.1 eV above 24 simple solids' measured gaps, and started from HSE06 0.3, scattering by 0.2. From r²SCAN, shallow filled d levels left gaps too narrow, by 1.4 eV in CuCl and 0.5 in ZnO, probably partly because our basis is incomplete. Our DFT code calculates the quasiparticle levels. Our own scripts extrapolate them in plane waves and k-points, interpolate the corrections onto the crystal's denser bands, and for heavy atoms may estimate spin–orbit coupling from its effect in r²SCAN."}, "notes": ["VASP repeated G₀W₀ from r²SCAN on the ground state's structure, with its own PAW files, on 1 k-point. VASP also repeated the runs that extrapolate the basis, up to a cutoff of 165 eV in the screening, on a coarse mesh. The corrections for finer meshes and higher cutoffs are our DFT code's."], "caution": "Some of these results are doubtful; see the notes after them.", "structure": {"cell": {"a": 7.829, "c": 9.668}, "sites": [["Cs", "1a", 0, 0, 0], ["Cs", "2d", "1/3", "2/3", 0.3305], ["Sb", "2d", "1/3", "2/3", 0.8087], ["Br", "3e", 0.5, 0, 0], ["Br", "6i", 0.1676, 0.8324, 0.6602]], "relaxed_in": "r²SCAN+rVV10", "starting_structure": "a measured one from the Crystallography Open Database"}, "values": {"band_gap_by_G₀W₀_from_r²SCAN_in_eV": 3.2, "least_direct_gap_by_G₀W₀_from_r²SCAN_in_eV": 3.2, "excess_of_the_least_direct_gap_over_the_band_gap_by_G₀W₀_from_r²SCAN_in_eV": 0}, "notes_on_the_results": {"notes": ["Band gap by G₀W₀: 3.20 eV with VASP's runs in place of those of our DFT code, against 3.18 from our DFT code alone.", "G₀W₀ was repeated only on a coarser k-mesh and with the smaller bases, with no estimate of the repeat's own error. The corrections for finer meshes and for the largest basis are our DFT code's in both results, and are unchecked."]}, "run_times": {"this_calculation": ["VASP, G₀W₀@r²SCAN quasiparticle energies with their ground state, 2 runs (14 atoms, 1 k-point): 14 min (1,312 bands, 100 eV screening cutoff) and 17 min (1,408 bands, 105 eV screening cutoff) on 16 vCPUs.", "VASP, G₀W₀@r²SCAN quasiparticle energies with their ground state (14 atoms, 1 k-point, 2,640 bands, 165 eV screening cutoff): 14 min on 60 vCPUs (Intel Xeon).", "Together these used 23 vCPU-hours."]}}